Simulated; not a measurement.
{"formula": "Y3Ti3O8Se2", "space_group": "P2_1/m", "property": "effective masses", "method": {"name": "r²SCAN+U without spin–orbit coupling or phonons, as the bare bands' conductivity masses, averaged over each edge's carriers at 300 K", "program": "The DFT code and BoltzTraP2 26.3.1"}, "notes": ["A carrier's mass is the harmonic mean over directions.", "The distance to the next band is the least at one k-point, among the states within 0.1 eV of the edge.", "The moments are held in their order, which a real crystal may have lost at 300 K. Another order, even of nearly the same energy, can halve or double a heavy mass.", "Values are capped at 50 mₑ. A heavier mass is only rough, and the interpolation's noise can make it far too light.", "These masses can depend strongly on the U, and with the same U two codes differed by a quarter in one of our tests. Real carriers in such a crystal may hop as small polarons, which are left out.", "Coordinates of k are in the reciprocal axes of the conventional cell.", "The remaining notes are on the crystal's structure and ground state.", "r²SCAN+U can choose the wrong magnetic order, or give one to a crystal that really has none.", "A U can give moments to a compound with one d electron that really has none, as it does the metal SrVO₃, and VO₂, whose ions really pair."], "caution": "Some of these results are doubtful; see the notes after them.", "structure": {"cell": {"a": 9.756, "b": 3.81, "c": 13.23, "beta": 110.52}, "sites": [["Y", "2e", 0.0464, 0.25, 0.1604], ["Y", "2e", 0.4114, 0.25, 0.5908], ["Y", "2e", 0.5841, 0.25, 0.9162], ["Ti", "2e", 0.6816, 0.25, 0.2275], ["Ti", "2e", 0.8039, 0.25, 0.6012], ["Ti", "2e", 0.946, 0.25, 0.4017], ["O", "2e", -0.0003, 0.25, 0.5727], ["O", "2e", 0.1805, 0.25, 0.4286], ["O", "2e", 0.3642, 0.25, 0.7657], ["O", "2e", 0.552, 0.25, 0.0804], ["O", "2e", 0.6063, 0.25, 0.5299], ["O", "2e", 0.7364, 0.25, 0.3875], ["O", "2e", 0.8737, 0.25, 0.2405], ["O", "2e", 0.883, 0.25, 0.7461], ["Se", "2e", 0.1632, 0.25, 0.9847], ["Se", "2e", 0.3868, 0.25, 0.2543]], "relaxed_in": "r²SCAN+U (U = 1.4 eV on Ti)", "starting_structure": "a guess, made by putting other elements into another crystal's structure, and relaxing or resizing it with learned potentials"}, "values": {"electron_mass_mₑ": 1.9, "electron_masses_by_direction_mₑ": {"along b": 0.84, "along a": 2.6, "normal to the ab plane": 42}, "electron_density_of_states_mass_mₑ": 2.4, "effective_density_of_conduction_states_at_300_K_per_cm3": 9e+19, "conduction_bottom_at": "Γ", "distance_to_the_next_conduction_band_of_its_spin_eV": 0.24, "hole_mass_mₑ": 14, "hole_masses_by_direction_mₑ": {"along a": 5.1, "along b": "over 50", "normal to the ab plane": "over 50"}, "hole_density_of_states_mass_mₑ": 16, "effective_density_of_valence_states_at_300_K_per_cm3": 1.5e+21, "valence_top_at": "near k = (0, 0.22, 0.5)", "distance_to_the_next_valence_band_of_its_spin_eV": 0.65}, "ground_state": {"method": "r²SCAN+U", "program": "dft", "energy_above_hull_meV_per_atom": 0, "magnetic_order": "antiferromagnetic"}, "notes_on_the_results": {"notes": ["Holes, whose edge lies at a point near k = (0, 0.22, 0.5): 5.09 mₑ along a, 80 along b and 1300 normal to the ab plane, with a harmonic mean of 14.3. Their density-of-states mass, with all bands and valleys, is 15.6 mₑ. At the edge's own wavevector, the next band of its spin lies 1.15 eV lower. Among the states within 0.1 eV of the edge, that vertical distance falls to about 0.65 eV.", "The gap of these bands, 0.88 eV, is well under HSE06's, 1.61, but HSE06 can overstate the gaps of such compounds, so either may be the nearer."], "on_the_method": {"known_error": "We have no test on magnets or on bands as narrow as its holes', whose masses depend strongly on the functional and the U, and whose real carriers often hop as small polarons."}}, "run_times": {"this_property": ["r²SCAN+U single point with band energies, 6 runs (32 atoms, 84 k-points, spin-polarised): from 81 s (bands at 1 k-point) to 11 min (bands at 320 k-points) on 16 vCPUs (Intel Xeon), summing to 32 min.", "BoltzTraP2, band interpolation and Boltzmann transport (32 atoms, 8 bands, 502 irreducible k-points): 5 s on 4 vCPUs (AMD EPYC).", "Together these used 8.5 vCPU-hours."]}}